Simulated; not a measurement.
{"formula": "Pd3PtGe4", "space_group": "Pm", "property": "relaxed structure and formation energy", "method": {"name": "r²SCAN", "program": "dft", "known_error": "On alloys and other crystals with few anions or none in our tests, it missed measured formation enthalpies by 0.05 eV per atom and volumes by 1.5% on average. Its competing phases and elements may have used any of our builds. Put on one zero, their energies agreed within 0.13 meV per atom in nine of ten, but about one magnetic run in fifty ended in another state."}, "notes": ["A learned potential took the relaxation's first steps, and DFT finished it. No distortion of lower symmetry was looked for, except any that an order of spins or orbitals brings, so the crystal may be unstable against one.", "The values with spin–orbit coupling rest on a further run, with no atom moved. All the others leave it out.", "The hull is built from a list of measured and predicted phases of these elements, in the same method. Most of those were relaxed by a learned potential and then loosely by DFT, which in a few left the potential's cell as it was.", "In our tests the cohesive energies of 22 transition metals missed by 0.4 eV per atom on average, and a compound carries its elements' errors in proportion.", "The states at the Fermi level are averaged over about 0.1 eV.", "A label such as Pd1 counts that element's sites, in the structure's order.", "The formation energy is relative to fcc Pd (ferromagnetic in r²SCAN, unlike the real metal; the moments lower that metal by about 10 meV per Pd atom), fcc Pt and diamond Ge.", "Our list of phases has no other structure of this formula, so none was compared."], "structure": {"cell": {"a": 5.769, "b": 3.61, "c": 6.231, "beta": 90.03}, "sites": [["Pd", "1a", 0, 0, 0], ["Pd", "1a", 0.4996, 0, 0.8881], ["Pd", "1b", 0.0047, 0.5, 0.383], ["Pt", "1b", 0.5034, 0.5, 0.501], ["Ge", "1a", 0.3173, 0, 0.2745], ["Ge", "1a", 0.812, 0, 0.6114], ["Ge", "1b", 0.1884, 0.5, 0.7729], ["Ge", "1b", 0.6891, 0.5, 0.1126]], "relaxed_in": "r²SCAN", "before_relaxation": {"source": "a calculated one from the Open Quantum Materials Database", "space_group": "Pm", "cell": {"a": 5.842, "b": 3.619, "c": 6.298, "beta": 90.08}, "sites": [["Pd", "1a", 0, 0, 0], ["Pd", "1a", 0.4991, 0, 0.8855], ["Pd", "1b", 0.0066, 0.5, 0.3803], ["Pt", "1b", 0.5045, 0.5, 0.5016], ["Ge", "1a", 0.3187, 0, 0.2726], ["Ge", "1a", 0.8126, 0, 0.6101], ["Ge", "1b", 0.1876, 0.5, 0.7707], ["Ge", "1b", 0.6896, 0.5, 0.112]]}}, "values": {"formation_energy_eV_per_atom": -0.441, "energy_above_hull_meV_per_atom": 0, "cohesive_energy_eV_per_atom": 4.63, "band_gap_eV": 0.0, "states_at_fermi_level_per_eV_per_atom": 0.26, "unenhanced_sommerfeld_coefficient_mJ_per_K2_per_mol_of_atoms": 0.62, "density_g_per_cm3": 10.3, "volume_Å3_per_atom": 16.22, "magnetic_order": "none", "formation_energy_with_spin_orbit_eV_per_atom": -0.431, "band_gap_with_spin_orbit_eV": 0.0, "states_at_fermi_level_with_spin_orbit_per_eV_per_atom": 0.27, "dimensions_of_bonding": 3, "is_polar": true, "nearest_neighbours_Å": {"Pd–Ge": 2.48, "Pt–Ge": 2.49}, "neighbours": {"Pd1": "6 Ge at 2.50 to 2.65 Å and 4 Pd (2 at 2.97 and 2 at 2.99 Å)", "Pd2 and Pd3": "6 Ge at 2.48 to 2.65 Å, 2 Pd at 2.97 to 2.99 Å and 2 Pt at 2.97 to 3.01 Å", "Pt": "6 Ge at 2.49 to 2.65 Å and 4 Pd (1 at 2.97, 1 at 2.98 and 2 at 3.01 Å)", "Ge1": "4 Pd (1 at 2.50, 1 at 2.63 and 2 at 2.64 Å), 2 Pt at 2.53 Å and 2 Ge at 2.98 Å", "Ge2": "4 Pd (1 at 2.50, 2 at 2.55 and 1 at 2.65 Å) and 2 Pt at 2.63 Å", "Ge3": "1 Pt at 2.49 Å and 5 Pd (2 at 2.54 and 3 at 2.65 Å)", "Ge4": "5 Pd (1 at 2.48, 2 at 2.53 and 2 at 2.64 Å), 1 Pt at 2.65 Å and 2 Ge at 2.98 Å"}, "shortest_distances_of_other_pairs_Å": {"Pt–Pt": 3.61}, "lowest_mixture_of_other_formulas": [{"formula": "PdGe", "space_group": "Pnma", "share_of_atoms": 0.5, "formation_energy_eV_per_atom": -0.418, "structure_is_from": "the Materials Project"}, {"formula": "PdPtGe2", "space_group": "P2_1/m", "share_of_atoms": 0.5, "formation_energy_eV_per_atom": -0.463, "structure_is_from": "OQMD"}], "energy_above_that_mixture_meV_per_atom": 0}, "notes_on_the_results": {"notes": ["The relaxed crystal is itself among the listed phases, one from OQMD.", "No lower state came from starting with parallel spins."]}, "run_times": {"relaxation_and_ground_state": ["The learned potential PET-MAD, first guess at the structure, which DFT may not use (8 atoms): 12 s on 4 vCPUs (Intel Xeon).", "r²SCAN single point, 4 runs (8 atoms): from 17 s (72 k-points, spin-polarised) to 40 s (240 k-points, spin-polarised, light settings) on 4 vCPUs (AMD EPYC), summing to 1.7 min.", "r²SCAN single point (8 atoms, 672 k-points): 17 s on 16 vCPUs (AMD EPYC).", "r²SCAN relaxation (8 atoms, 288 k-points, 5 steps): 14 s on 16 vCPUs (AMD EPYC).", "r²SCAN single point with band energies (8 atoms, 320 k-points, bands at 452 k-points): 21 s on 16 vCPUs (AMD EPYC).", "r²SCAN single point with density of states (8 atoms, 160 k-points, 1,280-point k-mesh for the density of states): 16 s on 16 vCPUs (AMD EPYC).", "r²SCAN+SOC single point with density of states (8 atoms, 160 k-points, 1,280-point k-mesh for the density of states): 52 s on 16 vCPUs (AMD EPYC).", "Together these used 40 vCPU-minutes."]}}